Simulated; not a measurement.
{"formula": "Sc5Ir6Zn", "space_group": "Immm", "property": "optical response and colour of a metal", "method": {"name": "r²SCAN", "program": "dft", "known_error": "In our tests on 21 metals, its reflectance near 633 nm missed the measured one by 4 percentage points in the median, but by 19 to 28 in copper, TiN and AuAl₂, and in an earlier test by 38 in VN."}, "notes": ["The spectrum is that of independent particles, without local fields or spin–orbit coupling. The free electrons' damping isn't calculated, but taken as 0.1 eV. The transitions between bands are smeared by 0.1 eV, and their lifetimes, which would smooth peaks and dips, are left out.", "A reflectance is a flat surface's at normal incidence, and the colour is that of its mirror reflection in daylight. They and ε are means over polarisations. The film is free-standing and has that mean ε, and the sunlight is AM1.5G. The sphere is far smaller than the wavelength, and a value for a range is a mean over photon energy. The dip is the lowest clear local minimum from 390 to 750 nm, and its place is only rough.", "The lowest plasmon is taken as the first energy at which ε₁ rises through zero with an ε₂ under 2, or under 5 if that zero is sharp. The strongest peak of energy loss can lie far higher. Over 8 eV ε₁ often grazes zero, so the plasmon can be many eV wide, and another zero could have counted. Its energy hasn't been tested against measurement."], "values": {"unscreened_plasma_energy_of_free_electrons_eV": 4.99, "least_unscreened_plasma_energy_over_polarisations_eV": 4.85, "polarisation_of_plasmon_and_onset": "none, as they are those of the mean ε", "lowest_plasmon_eV": 13.12, "interband_onset_eV": null, "reflectance_percent": {"450 nm": 37, "550 nm": 53, "633 nm": 61, "650 nm": 62}, "permittivity_at_633_nm": {"ε1": -7.3, "ε2": 15}, "dip_in_reflectance": {"wavelength_nm": 400, "reflectance_percent": 33}, "interband_ε2": {"0.5 eV": 68, "0.75 eV": 45, "1 eV": 47, "1.25 eV": 38, "1.5 eV": 26, "2 eV": 14, "3 eV": 8.4, "5 eV": 18}, "plasmonic_quality_−ε1/ε2_at_633_nm": 0.49, "colour_CIELAB": {"L*": 77, "a*": 3, "b*": 17, "C*": 17}, "sunlight_absorbed_by_an_opaque_piece_percent": 39, "daylight_through_a_10_nm_film_percent": 36, "width_of_hyperbolic_range_eV": 0.0, "absorption_of_a_small_sphere_in_water_um2_per_um3": {"400 to 700 nm": 21, "700 to 1350 nm": 4.4}, "mean_interband_ε2_from_800_to_2500_nm": 43}, "structure": {"cell": {"a": 4.488, "b": 6.368, "c": 13.448}, "sites": [["Sc", "2a", 0, 0, 0], ["Sc", "4i", 0, 0, 0.339], ["Sc", "4j", 0.5, 0, 0.1676], ["Ir", "4h", 0, 0.2507, 0.5], ["Ir", "8l", 0, 0.2505, 0.1662], ["Zn", "2d", 0.5, 0, 0.5]], "relaxed_in": "r²SCAN", "starting_structure": "a calculated one from the Alexandria database"}, "ground_state": {"method": "r²SCAN", "program": "dft", "energy_above_hull_meV_per_atom": 7, "magnetic_order": "none"}, "notes_on_the_results": {"notes": ["The free electrons' plasma energy is 4.99 eV (4.9 along a, 5.2 along b and 4.9 along c). The mean ε₁ first rises through zero at 2.52 eV, but with an ε₂ of 9.3 that is too damped to count as a plasmon. The lowest zero that is sharp, or has little loss, is the plasmon at 13.12 eV.", "Up to 8 eV, the mean ε₂ of the transitions between bands has a local peak of 18 at 5.0 eV. It is already over 1 at 0.3 eV, the lowest energy that is looked at, so no onset is given. A clear window, in which it stays under 1 just above the plasmon, is looked for only where the plasmon lies under 5 eV.", "Between 0.5 and 5 eV, a small sphere of it in water absorbs with its most prominent peak at 2.40 eV, where its cross-section for each volume is 26 μm² per μm³ and ε is −0.61 + 8.1i for the polarisation that absorbs most. The sphere's plasmon needs ε₁ near −3.5 and a small ε₂.", "From 2.43 eV to 2.65 eV, ε₁ is negative for one polarisation and positive for another, and that is the widest of several such stretches. But to count as hyperbolic it has to be larger in size than ε₂ in both, and no such range is 0.05 eV wide. Within that stretch it comes nearest at 2.50 eV, where ε is 1.3 + 8.6i along a, −1.5 + 10i along b and −0.41 + 9.0i along c."]}, "run_times": {"this_property": ["r²SCAN single point with independent-particle optics (12 atoms, 320 k-points, 160-point k-mesh for the optics, 198 bands, k·p interpolation between the k-points): 3.8 min on 4 vCPUs (AMD EPYC)."]}}